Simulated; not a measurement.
{"formula": "Ce2PuN2Te2", "space_group": "C2/m", "property": "relaxed structure and formation energy", "method": {"name": "r²SCAN", "program": "dft", "known_error": "On compounds of Pa to Cm in our tests, with or without rVV10, it missed over 50 measured formation enthalpies by 0.07 to 0.08 eV per atom and 147 volumes by 2.2% on average."}, "notes": ["A learned potential took the relaxation's first steps, and DFT finished it. No distortion of lower symmetry was looked for, except any that an order of spins or orbitals brings, so the crystal may be unstable against one.", "The values with spin–orbit coupling rest on a further run, with no atom moved and the spins started along c. All the others leave it out. With Pa to Cm we haven't tested the coupling's effect on the formation energy against measurement, and it can differ much between functionals and between programs.", "The hull is built from a list of measured and predicted phases of these elements, in the same method. Most of those were relaxed by a learned potential and then loosely by DFT, which in a few left the potential's cell as it was.", "In our tests the cohesive energies of Th to Cm missed by up to 1 eV per atom.", "The density takes Pu's mass number as 244.", "The states at the Fermi level are averaged over about 0.1 eV.", "Our list of phases has no other structure of this formula, so none was compared.", "r²SCAN leaves the 4f electron of trivalent Ce at the Fermi level, which can make an insulator a metal. A partly filled 4f shell has several states in r²SCAN, and a calculation can end in one that is up to 0.1 eV per atom above the lowest.", "A partly filled 5f shell has several states in r²SCAN, and a calculation can end in one that is up to 0.1 eV per atom above the lowest, with another gap and another ranking of the magnetic orders. In our tests, r²SCAN's volumes for metals with moments on plutonium ran from 6% too small to 10% too large.", "The moments on plutonium are the spins alone, without the orbital moment, which opposes the spin and is usually as large or larger. The real moments on plutonium, and their order, may be quite different, and in many such metals they vanish.", "Plutonium has no stable isotope, so this crystal is radioactive.", "DFT can miss strong correlation in the 5f bands of plutonium, so the real states at the Fermi level may be quite different.", "r²SCAN can give a metal moments that are too large, or that the real one lacks, and can choose the wrong order.", "The moment on Ce is the spin alone, without the orbital moment, which opposes the spin and is usually larger."], "values": {"formation_energy_eV_per_atom": -1.736, "energy_above_hull_meV_per_atom": 3, "cohesive_energy_eV_per_atom": 5.35, "band_gap_eV": 0.0, "states_at_fermi_level_per_eV_per_atom": 0.52, "unenhanced_sommerfeld_coefficient_mJ_per_K2_per_mol_of_atoms": 1.23, "density_g_per_cm3": 7.92, "volume_Å3_per_atom": 24.18, "magnetic_order": "ferromagnetic", "kind_of_order_is_decided_in_this_method": true, "net_moment_μB_per_formula_unit": 6.0, "formation_energy_with_spin_orbit_eV_per_atom": -1.748, "band_gap_with_spin_orbit_eV": 0.0, "states_at_fermi_level_with_spin_orbit_per_eV_per_atom": 0.56, "dimensions_of_bonding": 3, "is_polar": false, "nearest_neighbours_Å": {"Pu–N": 2.2, "Ce–N": 2.34, "Pu–Te": 3.1}, "neighbours": {"Ce": "3 N (1 at 2.34 and 2 at 2.39 Å) and 5 Te (1 at 3.49, 2 at 3.50 and 2 at 3.62 Å) [CeN₃Te₅ square antiprism]", "Pu": "2 N at 2.20 Å (180° apart) and 4 Te at 3.10 Å [PuN₂Te₄ octahedron, angles 82 to 98°]", "N": "1 Pu at 2.20 Å and 3 Ce (1 at 2.34 and 2 at 2.39 Å)", "Te": "2 Pu at 3.10 Å (82° apart) and 5 Ce (1 at 3.49, 2 at 3.50 and 2 at 3.62 Å)"}, "shortest_distances_of_other_pairs_Å": {"Ce–Ce": 3.65, "Ce–Pu": 3.73}, "lowest_mixture_of_other_formulas": [{"formula": "Ce3N2Te2", "space_group": "Pnma", "share_of_atoms": 0.667, "formation_energy_eV_per_atom": -1.821, "structure_is_by_analogy": true}, {"formula": "Pu3N2Te2", "space_group": "C2/m", "share_of_atoms": 0.333, "formation_energy_eV_per_atom": -1.577, "structure_is_from": "Alexandria"}], "energy_above_that_mixture_meV_per_atom": 3}, "structure": {"cell": {"a": 12.574, "b": 4.079, "c": 7.816, "beta": 122.41}, "sites": [["Ce", "4i", 0.1965, 0, 0.7742], ["Pu", "2a", 0, 0, 0], ["N", "4i", 0.195, 0, 0.0723], ["Te", "4i", 0.4274, 0, 0.6553]], "relaxed_in": "r²SCAN", "before_relaxation": {"source": "a calculated one from the Alexandria database", "space_group": "C2/m", "cell": {"a": 12.518, "b": 4.042, "c": 7.749, "beta": 122.91}, "sites": [["Ce", "4i", 0.1954, 0, 0.7731], ["Pu", "2a", 0, 0, 0], ["N", "4i", 0.1985, 0, 0.0736], ["Te", "4i", 0.427, 0, 0.6519]]}}, "notes_on_the_results": {"notes": ["Through its 3 N and 5 Te, Ce shares faces with 3 Ce and 1 Pu, edges with 6 Ce and 3 Pu, and corners with 4 Ce and 4 Pu. Through its 2 N and 4 Te, Pu shares faces with 2 Ce, edges with 6 Ce and 2 Pu, and corners with 8 Ce.", "The formation energy is relative to fcc Ce, distorted δ-Pu (not its usual form, antiferromagnetic in r²SCAN, unlike the real metal), N₂ molecules and trigonal Te.", "The relaxed crystal is itself among the listed phases, one from Alexandria."]}, "run_times": {"relaxation_and_ground_state": ["The learned potential PET-OMat, first guess at the structure, which DFT may not use (7 atoms): 7 s on 4 vCPUs (AMD EPYC).", "r²SCAN single point, 7 runs (7 atoms, spin-polarised): from 52 s (60 k-points) to 4.7 min (200 k-points, light settings) on 4 vCPUs, summing to 18 min.", "r²SCAN single point, 13 runs (spin-polarised): from 31 s (14 atoms, 100 k-points, light settings) to 11 min (14 atoms, 120 k-points, light settings) on 16 vCPUs, summing to 51 min.", "r²SCAN single point (28 atoms, 144 k-points, spin-polarised): 32 min on 32 vCPUs (Intel Xeon).", "r²SCAN relaxation, 2 runs (spin-polarised): 2.4 min (14 atoms, 135 k-points, 4 steps) and 3.4 min (7 atoms, 240 k-points, 7 steps) on 16 vCPUs.", "r²SCAN single point, with its SCF unconverged (28 atoms, 144 k-points, spin-polarised): 15 min on 16 vCPUs (Intel Xeon).", "r²SCAN single point with band energies, 3 runs (7 atoms, 576 k-points, spin-polarised): from 2.1 min (bands at 377 k-points) to 3.8 min (bands at 20 k-points) on 16 vCPUs, summing to 9.2 min.", "r²SCAN single point with density of states (7 atoms, 135 k-points, 1,080-point k-mesh for the density of states, spin-polarised): 85 s on 16 vCPUs (Intel Xeon).", "r²SCAN+SOC single point with density of states (7 atoms, 135 k-points, 1,080-point k-mesh for the density of states): 7.8 min on 16 vCPUs (AMD EPYC).", "Together these used 42 vCPU-hours."]}}